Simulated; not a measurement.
{"formula": "FeCo2Ir", "space_group": "P4/mmm", "property": "orbital make-up of the electronic states", "method": {"name": "r²SCAN, with Löwdin's projections of the states", "program": "our DFT code", "known_error": "In our tests on 61 crystals, our DFT code and VASP agreed within 0.05 eV on a centre and 1 point on a share nine times in ten, but another choice of orbitals often changes a share by 10 to 60% of itself, and typically moves a centre by 0.1 eV, or by 0.3 for an early metal's d and 0.7 for a metal's p."}, "notes": ["Our DFT code projects the states on free atoms' orbitals, made orthogonal by Löwdin's method, and our own script averages over energy, so counts and shares are approximate.", "A shell's centre is the mean energy of the middle 80% of its filled states, over all its element's atoms, and its marks are the means around their 10% and 90% points. Its count includes its share of the bonds, so a formally empty shell has one too.", "Energies are from the Fermi level, and states are counted down to −12 eV. A shell may have gaps between its marks, so its centre is a mean and needn't be a level. Weight in a distant band can pull a mark far out, and the centre too.", "Densities of states are of both spins, and are converged to about 5%, except beside narrow peaks and in dips. Those at the Fermi level are averaged over about 0.1 eV, so beside a steep edge they take in its tail.", "The rest of the states lies in shells that aren't named, such as most elements' outer s, or in no orbital, as between the atoms. Most metals' empty p shells aren't projected on, so their neighbours' counts and shares take in part of that weight.", "These states are calculated without spin–orbit coupling, which would split Ir 5d.", "The remaining notes are on the crystal's structure and ground state.", "r²SCAN puts the magnetic metals Cr, Fe and Co too low in energy beside many of their compounds, so one that has been made can seem unstable, most of all where that element is among its competing phases.", "The magnetic orders were compared without spin–orbit coupling, which is strong on Ir, and can change which is lowest.", "r²SCAN can give a metal moments that are too large, or that the real one lacks, and can choose the wrong order."], "values": {"filled_shells": {"Fe 3d": {"electrons_per_atom": 6.6, "centre_eV": -3.21, "lower_mark_eV": -5.4, "upper_mark_eV": -0.9}, "Co 3d": {"electrons_per_atom": 7.7, "centre_eV": -2.77, "lower_mark_eV": -5.0, "upper_mark_eV": -0.8}, "Ir 5d": {"electrons_per_atom": 8.2, "centre_eV": -3.26, "lower_mark_eV": -5.6, "upper_mark_eV": -0.9}}, "states_at_the_fermi_level_per_eV_per_atom": 0.7, "mean_states_per_eV_per_atom_in_ranges_from_the_fermi_level": {"−1.5 to 0 eV": 1.2, "−0.3 to 0 eV": 0.7, "0 to 0.3 eV": 0.73, "0 to 1.5 eV": 0.83}, "shares_at_the_fermi_level_percent": {"Co 3d": 47, "Ir 5d": 21, "Fe 3d": 16, "the rest": 15}, "states_at_the_fermi_level_per_eV_per_atom_of_its_element": {"Fe 3d": 0.45, "Co 3d": 0.67, "Ir 5d": 0.59}}, "structure": {"cell": {"a": 3.639, "c": 3.715}, "sites": [["Fe", "1a", 0, 0, 0], ["Co", "2e", 0, 0.5, 0.5], ["Ir", "1c", 0.5, 0.5, 0]], "relaxed_in": "r²SCAN", "starting_structure": "a calculated one from the Alexandria database"}, "ground_state": {"method": "r²SCAN", "program": "our DFT code", "energy_above_hull_meV_per_atom": 86, "magnetic_order": "ferromagnetic"}, "notes_on_the_results": {"notes": ["Within 1.5 eV of the Fermi level the density of states, per eV and atom and averaged over about 0.1 eV, is highest (1.79) at the lower end of that range. Within 1.5 eV of the Fermi level it is lowest (0.70) at −0.10 eV."]}, "run_times": {"this_property": ["Our DFT code, r²SCAN single point with density of states (4 atoms, 10×10×10 k-mesh, 18×18×18 k-mesh for the density of states, spin-polarised): 85 s on 4 vCPUs (Intel Xeon)."]}}